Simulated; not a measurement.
{"formula": "RbAgZnTe2", "space_group": "Cmme", "property": "Bader charges", "method": {"name": "r²SCAN+rVV10, with Bader's analysis of the density", "program": "our DFT code", "known_error": "In our tests on over 100 crystals, our DFT code's and VASP's mean charges of an element differed by 0.01 e in the median, and by about 0.3 e at most, in perchlorates, where our DFT code's match a calculation with all the electrons."}, "notes": ["A Bader charge is not an oxidation state: in a salt it's usually smaller, and in an alloy it also counts how the atoms share the space.", "Our own script averages the atoms' charges, and gives any maximum of the density on a bond between two like atoms of a non-metal or metalloid to those atoms.", "The values leave out spin–orbit coupling.", "The remaining notes are on the crystal's structure and ground state.", "r²SCAN+rVV10 puts Cu's and Ag's filled d levels too high, so such a compound's gap is typically 0.6 to 1.1 eV too narrow, and can close.", "With spin–orbit coupling a gap in r²SCAN+rVV10 is usually too narrow, so it needn't be nearer the real one than the gap without."], "values": {"mean_charges_e": {"Rb": 0.82, "Ag": 0.07, "Zn": 0.6, "Te": -0.75}, "mean_basin_volumes_Å3": {"Rb": 31.3, "Ag": 26.4, "Zn": 16.0, "Te": 44.4}}, "structure": {"cell": {"a": 6.206, "b": 14.878, "c": 7.041}, "sites": [["Rb", "4g", 0, 0.25, 0.2462], ["Ag", "4c", 0, 0, 0], ["Zn", "4b", 0.25, 0, 0.5], ["Te", "8m", 0, 0.1101, 0.7073]], "relaxed_in": "r²SCAN+rVV10", "starting_structure": "a calculated one from the Alexandria database"}, "ground_state": {"method": "r²SCAN+rVV10", "program": "our DFT code", "energy_above_hull_meV_per_atom": 57, "magnetic_order": "none"}, "run_times": {"this_property": ["Our DFT code, r²SCAN+rVV10 single point with Bader charges (10 atoms, 120 k-points): 26 s on 4 vCPUs (Intel Xeon)."]}}